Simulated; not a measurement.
{"formula": "Li2MoO3(TeO3)", "space_group": "P2_1/c", "property": "relaxed structure and ground state", "method": {"name": "r²SCAN+rVV10", "program": "dft", "spin_orbit_shift_from": {"band gap": "r²SCAN+rVV10+SOC", "formation energy": "r²SCAN+rVV10+SOC"}, "in_general": "The crystal is relaxed with density functional theory in a plane-wave PAW code, using r²SCAN+rVV10, with spin. That is r²SCAN, a meta-GGA functional, with the nonlocal rVV10 term for dispersion forces. DFT starts from a learned potential's guess (PET-MAD or PET-OMat) where that lies near the starting structure, and from the starting structure too where the guess goes far. A few collinear magnetic orders are tried wherever a moment survives, and the relaxation keeps the starting symmetry unless such an order lowers it. All this is at 0 K, for perfectly ordered crystals, without zero-point energy, spin–orbit coupling or a Hubbard U."}, "values": {"volume_Å3_per_atom": 11.95, "density_g_per_cm3": 4.63, "formation_energy_eV_per_atom": -1.968, "cohesive_energy_eV_per_atom": 4.85, "band_gap_eV": 3.32, "least_direct_gap_eV": 3.43, "formation_energy_with_spin_orbit_eV_per_atom": -1.962, "band_gap_with_spin_orbit_eV": 3.3, "magnetic_order": "none"}, "structure": {"cell": {"a": 5.355, "b": 12.917, "c": 8.39, "beta": 124.57}, "sites": [["Li", "4e", 0.0345, 0.0711, 0.2331], ["Li", "4e", 0.2585, 0.1481, 0.0152], ["Mo", "4e", 0.4724, 0.0886, 0.7545], ["Te", "4e", 0.1873, 0.7058, 0.9375], ["O", "4e", 0.1588, 0.0538, 0.7629], ["O", "4e", 0.1936, 0.6911, 0.7095], ["O", "4e", 0.2164, 0.2496, 0.6901], ["O", "4e", 0.3028, 0.0228, 0.1609], ["O", "4e", 0.3137, 0.0913, 0.5067], ["O", "4e", 0.3371, 0.6557, 0.4667]], "relaxed_in": "r²SCAN+rVV10", "starting_structure": "a measured one from the Crystallography Open Database", "before_relaxation": {"space_group": "P2_1/c", "cell": {"a": 5.383, "b": 13.003, "c": 8.454, "beta": 124.62}, "sites": [["Li", "4e", 0.0323, 0.07, 0.2329], ["Li", "4e", 0.2581, 0.1476, 0.0164], ["Mo", "4e", 0.4702, 0.0897, 0.7528], ["Te", "4e", 0.1861, 0.7078, 0.9346], ["O", "4e", 0.1642, 0.0534, 0.7641], ["O", "4e", 0.1935, 0.6919, 0.7115], ["O", "4e", 0.2164, 0.2489, 0.6916], ["O", "4e", 0.3038, 0.0197, 0.1633], ["O", "4e", 0.3102, 0.0909, 0.5079], ["O", "4e", 0.3346, 0.6559, 0.4671]]}}, "measured": ["Measured at 293 K: a = 5.383 Å, b = 13.003 Å, c = 8.454 Å and β = 124.62° (Nguyen and Halasyamani, Inorganic Chemistry, 2012; COD 4330275). The relaxed volume is 1.9% smaller. In the measured cell, the relaxed fractional coordinates put every atom within 0.05 Å of its measured place."], "notes_on_the_results": {"notes": ["Relaxed Li₂MoO₃(TeO₃): space group P2_1/c, 40 atoms in the primitive cell, 11.95 Å³ per atom, 4.63 g/cm³", "Neighbours: Li1 has 5 O (4 at 1.92 to 2.04 and 1 at 2.62 Å) [1 more O at 2.98 Å]. Li2 has 5 O at 1.96 to 2.23 Å. Mo has 6 O (3 at 1.74 to 1.78 and 3 at 2.11 to 2.38 Å) [MoO₆ octahedron, uneven bonds, angles 75 to 105°]. Te has 3 O (1 at 1.87, 1 at 1.92 and 1 at 1.94 Å) [TeO₃ trigonal pyramid]. O1 has 1 Mo at 1.78 Å and 2 Li at 1.93 and 2.23 Å. O2 has 1 Te at 1.94 Å, 1 Mo at 2.11 Å and 1 Li at 2.13 Å. O3 has 1 Te at 1.87 Å, 2 Li at 2.08 and 2.62 Å and 1 Mo at 2.38 Å. O4 has 1 Mo at 1.75 Å and 2 Li at 1.95 and 1.96 Å. O5 has 1 Mo at 1.74 Å and 1 Li at 1.92 Å. O6 has 1 Te at 1.92 Å, 2 Li at 2.04 and 2.09 Å and 1 Mo at 2.13 Å. The shortest Li–Li distance is 2.87 Å and Li–Mo 3.09 Å.", "Formation energy: −1.968 eV per atom, from bcc Li (space group Im-3m), bcc Mo (space group Im-3m), trigonal Te (space group P3_121) and O₂ molecules.", "Magnetism: no moments survive from a start with parallel spins.", "Band gap (r²SCAN+rVV10): 3.32 eV, indirect, from Γ to the zone-boundary point k = (0, 0.5, 0.5). The least direct gap is 3.43 eV, at Γ. Here k is in the reciprocal axes of the conventional cell.", "Band gap in r²SCAN+rVV10, with spin–orbit coupling: 3.30 eV, against 3.32 eV without it. With it the least direct gap is 3.38 eV.", "In r²SCAN+rVV10 the coupling raises the formation energy by 0.006 eV per atom, to −1.962."]}, "run_times": {"this_calculation": ["The learned potential PET-MAD, first guess at the structure, which DFT may not use (40 atoms): 56 s on 4 vCPUs (AMD EPYC).", "r²SCAN+rVV10 single point, 3 runs (40 atoms): from 18 s (18 k-points) to 50 s (80 k-points) on 16 vCPUs (Intel Xeon), summing to 1.8 min.", "r²SCAN+rVV10 relaxation (40 atoms, 20 k-points, 10 steps): 29 s on 16 vCPUs (Intel Xeon).", "r²SCAN+rVV10 single point with band energies, 2 runs (40 atoms, 20 k-points): 14 s (bands at 28 k-points) and 20 s (bands at 80 k-points) on 16 vCPUs.", "r²SCAN+rVV10+SOC single point with band energies (40 atoms, 18 k-points, bands at 13 k-points): 66 s on 16 vCPUs (Intel Xeon).", "Together these used 67 vCPU-minutes."]}}